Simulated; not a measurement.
{"formula": "Sr6Ca2La", "space_group": "P-1", "property": "a calculation that gave no result", "of": {"calculation": "the analysis of the Fermi level", "settings": {"has_empty_d": true}}, "method": {"name": "the analysis of the Fermi level, for the crystal as relaxed in r²SCAN", "program": "dft"}, "notes": ["The remaining notes are on the crystal's structure and ground state.", "r²SCAN can give a metal moments that are too large, or that the real one lacks, and can choose the wrong order."], "structure": {"cell": {"a": 7.982, "b": 10.696, "c": 12.49, "alpha": 112.48, "beta": 105.44, "gamma": 97.52}, "sites": [["Sr", "2i", 0.0492, 0.3089, 0.2788], ["Sr", "2i", 0.0646, 0.3062, 0.94], ["Sr", "2i", 0.2704, 0.0273, 0.3935], ["Sr", "2i", 0.2849, 0.0258, 0.0545], ["Sr", "2i", 0.3807, 0.6432, 0.6117], ["Sr", "2i", 0.4011, 0.6414, 0.276], ["Ca", "2i", 0.057, 0.2996, 0.6102], ["Ca", "2i", 0.3909, 0.6394, 0.9471], ["La", "2i", 0.2767, 0.03, 0.7196]], "relaxed_in": "r²SCAN", "starting_structure": "a calculated one from the Alexandria database"}, "ground_state": {"method": "r²SCAN", "program": "dft", "energy_above_hull_meV_per_atom": 37, "magnetic_order": "ferromagnetic", "kind_of_order_is_decided_in_this_method": false}, "notes_on_the_results": {"notes": ["The DFT code has no result, since this run didn't finish.", "The remaining notes are on the crystal's structure and ground state.", "The crystal's relaxation began in space group Fmmm with 9 atoms in the primitive cell, and didn't keep that symmetry."]}, "run_times": {"this_calculation": ["r²SCAN single point with density of states, with its SCF unconverged (36 atoms, 60 k-points, 189-point k-mesh for the density of states, spin-polarised): 98 min on 16 vCPUs (AMD EPYC).", "r²SCAN single point with density of states, with its SCF unconverged, 2 runs (36 atoms, 105 k-points, 189-point k-mesh for the density of states, spin-polarised): 55 to 73 min each on 32 vCPUs.", "r²SCAN single point with density of states (36 atoms, 60 k-points, 189-point k-mesh for the density of states, spin-polarised): 2.1 h on 32 vCPUs (Intel Xeon).", "r²SCAN single point with density of states, out of memory (36 atoms, 105 k-points, 189-point k-mesh for the density of states, spin-polarised): 5 s on 32 vCPUs (AMD EPYC).", "Together these used 161 vCPU-hours."]}}